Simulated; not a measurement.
{"film": "amorphous Ga–Zn oxide (Ga:Zn = 1:2)", "defect": "one H in an oxygen vacancy", "method": "Plane-wave PAW DFT in VASP 6.6.1, with the potentials In_d, Ga_d_GW, Zn, O and H, at 450 eV, in a periodic amorphous cell of about 72 metal atoms, made self-consistent at the one k-point (¼, ¼, ¼). Each run begins with a rough one in PBEsol, which in a charged cell gives a BRMIX warning, as it starts from neutral atoms. Every run is a single point at a structure that r²SCAN relaxed in our DFT code, in a cell that a learned potential had quenched. A defect's structure is a minimum from a search about one site. It needn't be the lowest there, nor its charge the stable one. The cell has one defect for about 100 O, and a uniform background cancels any charge. Its O are matched to the perfect film's by the least movement, which also names any vacant site, and a distance from the defect is from the nearest of that site and its H. r²SCAN and LAK are meta-GGAs, and HSE06 is a screened hybrid. A shift is a core electron's binding energy, as XPS sees it, less its element's mean in the perfect cell. An initial-state shift has no hole, and is that of the depth of r²SCAN's 1s level, for the metals too. A shift with the hole comes from the cost in total energy of taking an electron from one atom's O 1s, In 3d, Ga 2p or Zn 2p shell and out of the cell, while the valence electrons relax, without spin, and the atoms and the other core electrons are held. That cost less the 1s level's depth is set against its mean over eight O, or two atoms of that metal, drawn at random from the perfect cell, and the difference is added to the initial-state shift. A defect's cell is aligned with the perfect one on the levels of the half of the atoms that lie furthest from the defect. The atoms described are any hydroxyl's O, the nearest metal to any H on metal and, where electrons are trapped, the nearby metal or pair of metals whose spheres gain most s electrons in r²SCAN. Beside an H, those must also match the metals that hold the electrons in our DFT code. If that leaves no O or no metal, the most changed one is added, which is that within 4 Å whose 1s level the defect moves most, up or down. In, Ga and Zn count as bonded to O within 2.65, 2.35 and 2.5 Å, and to H within 2.45, 2.2 and 2.25, and H to O within 1.3.", "film's_making": "The film is modelled by 7 cubic, periodic and stoichiometric cells of 156 atoms, with no surface and no hydrogen of their own. A learned potential cooled each from a melt, at 30 K/ps from 1,900 to 700 K, at no pressure. Most compositions were cooled more slowly, but those like this one then tend to crystallise. 1 more of this film's cells was dropped for beginning to crystallise. r²SCAN relaxed the cells to zero pressure, though a cube keeps a shear stress of about 1 GPa, and aged them: it put a vacancy (neutral, and +2) or a proton at each O, or a hydride beside each metal atom, relaxed, undid that and relaxed again, and kept any form that was over 0.04 eV lower with no O–O or metal–metal bond. A wider search can still find lower ones. A sputtered or ALD film isn't made so, and its structure may differ.", "known_errors": "An initial-state shift can have the wrong sign beside a defect: in our first 450 or so defects, r²SCAN's hole added 0.4 to 1.0 eV at a hydroxyl, and took 0.3 to 1.0 eV from a metal with trapped electrons, 0.2 ± 0.1 from a hydride's metal and 0.1 ± 0.2 from an O beside a vacancy. Beside a charged defect that was alone, with no free carriers, the shifts would be roughly 0.2 eV higher for each positive charge and lower for each negative one, which can be 100% of them, and that isn't added. The few drawn atoms leave the zero of the shifts with a hole unsure by about 0.04 eV, or 8% of a shift of 0.5 eV. In five defects' cells, a cutoff of 600 eV or four k-points moved r²SCAN's shifts by at most 0.01 eV, or 2% of their mean size. Between gases, such shifts were within about 5% of those of PySCF with all electrons, though each metal had only two or three gases. No larger cell was tried, and no second code has repeated a film.", "lab_check": "Against hydroxyls' measured O 1s shifts in eight crystalline hydroxides and oxyhydroxides, r²SCAN's were 14% (0.16 eV) off on average, mostly too small, which passes our bar of 25%. LAK's and HSE06's were 12% off. In amorphous InGaZnO₄, ZnGa₂O₄ and ZnAl₂O₄, seven separations of O 1s from a metal's line, less the same in that metal's own oxide, were 92% (0.23 eV) off in r²SCAN, which misses that bar, though the sources themselves scatter by 0.1 to 0.3 eV. The shifts of metal–metal bonds in GaSe and InSe had the right sign and were 33% too small, but are too few for a test. No shift at a vacancy or a hydride was checked.", "series": "XPS shifts: single H atoms in oxygen vacancies in amorphous Ga–Zn oxide (Ga:Zn = 1:2)", "cell": {"name": "cell 5, site 116", "atoms_with_no_defect": "Ga24 Zn48 O84", "side_Å": 12.67, "film's_density_g/cm³": 5.14}, "charge": "−1", "hydrogen_is": "H on metal", "metals_about_the_vacant_site_in_the_perfect_film": "Ga2Zn", "atoms_within_4_Å_of_the_defect_or_described_below,_by_their_numbers_in_this_cell,_xyz_in_Å": "the vacant site: 0.75 0.72 -0.31; H 155: 0.00 0.00 0.00; Ga 13: -0.04 0.27 1.55; Zn 46: 2.41 1.26 -0.58; Zn 35: -1.52 -0.53 -0.98; Ga 1: 0.60 1.21 -2.16; O 96: -1.00 -1.36 1.98; O 84: -0.74 -2.27 -1.11; Zn 52: -0.05 -2.59 0.78; O 132: -1.25 0.81 -2.31; O 130: -1.54 1.25 1.97; O 76: 1.51 0.40 2.48; O 142: 1.42 -0.41 -2.92; O 87: -3.02 -0.40 0.12; O 148: 1.46 3.77 -0.65; O 139: 0.64 2.93 2.13; O 151: 3.90 -0.07 -0.85; O 114: 3.37 2.30 0.99; Zn 33: 0.72 -2.23 -2.39; O 116: 1.78 -2.48 1.40; Ga 20: 1.96 3.56 1.11; Ga 18: -2.78 -0.31 2.04; O 122: 3.30 2.23 -2.32; Zn 48: 3.37 -0.72 -2.62; O 103: 0.67 2.20 -3.83; Zn 47: 1.97 -1.38 3.01; Zn 62: -1.21 3.34 1.90", "about_this_form": ["A wider search in r²SCAN has since found a lower form at this site and charge.", "Its H is bonded as at charge +1, and metals nearby trap the two further electrons. Except in Ga-rich films with no In, such forms nearly always lie over their site's form at +1 in HSE06, even with the Fermi level at the conduction edge."], "atoms": [{"line": "O 1s of atom 139", "is": "the most changed O within 4 Å", "neighbours_(and_how_many_O_each_metal_has)": "Ga at 1.78 Å (4 O), Zn at 1.91 Å (4 O), Zn at 1.94 Å (5 O)", "from_the_defect_Å": 3.29, "in_the_perfect_film": "Ga at 1.83 Å (4 O), Zn at 1.97 Å (4 O), Zn at 1.97 Å (5 O), Ga at 2.14 Å (5 O)", "moved_from_there_Å": 0.27, "initial-state_shift_in_r²SCAN_eV": -0.52, "of_which_the_change_from_the_perfect_film_eV": -0.59, "shift_with_the_hole_eV": {"r²SCAN": -0.45, "LAK": -0.45, "HSE06": -0.48}}, {"line": "Ga 2p of atom 13", "is": "the nearest metal to an H on metal", "neighbours": "O at 1.81, 1.84 and 1.94 Å; H at 1.58 Å; nearest metal Ga at 2.85 Å", "from_the_defect_Å": 1.58, "in_the_perfect_film": "O at 1.84, 1.88, 1.90, 2.00 and 2.14 Å; nearest metal Zn at 2.73 Å", "moved_from_there_Å": 0.45, "initial-state_shift_in_r²SCAN_eV": 0.09, "of_which_the_change_from_the_perfect_film_eV": -0.11, "shift_with_the_hole_eV": {"r²SCAN": -0.19, "LAK": -0.16, "HSE06": -0.21}}, {"line": "Ga 2p of atom 1", "is": "a metal with a share of the trapped electrons", "neighbours": "O at 1.90, 1.94 and 1.97 Å; nearest metal Zn at 2.40 Å", "from_the_defect_Å": 1.92, "in_the_perfect_film": "O at 1.86, 1.86, 1.91 and 1.92 Å; nearest metal Zn at 3.03 Å", "moved_from_there_Å": 0.17, "s_electrons_gained_in_r²SCAN": 0.18, "initial-state_shift_in_r²SCAN_eV": -0.05, "of_which_the_change_from_the_perfect_film_eV": -0.53, "shift_with_the_hole_eV": {"r²SCAN": -0.59, "LAK": -0.57, "HSE06": -0.64}}, {"line": "Zn 2p of atom 46", "is": "a metal with a share of the trapped electrons", "neighbours": "O at 2.02, 2.12 and 2.18 Å; nearest metal Ga at 2.40 Å", "from_the_defect_Å": 1.76, "in_the_perfect_film": "O at 1.90, 1.96, 2.02 and 2.07 Å; nearest metal Ga at 2.73 Å", "moved_from_there_Å": 1.2, "s_electrons_gained_in_r²SCAN": 0.09, "initial-state_shift_in_r²SCAN_eV": 0.77, "of_which_the_change_from_the_perfect_film_eV": 0.41, "shift_with_the_hole_eV": {"r²SCAN": 0.27, "LAK": 0.31, "HSE06": 0.2}}], "other_atoms_within_4_Å": {"columns": "the atom (and its neighbours), its distance from the defect in Å, its initial-state shift in r²SCAN, and the change in that from the perfect film, in eV", "rows": ["Zn 35 (3 O and 1 H, was 4 O) 1.89 0.15 0.28", "O 96 (Ga2Zn2) 2.60 -0.15 -0.06", "O 84 (GaZn3) 2.63 0.24 -0.01", "Zn 52 (4 O) 2.71 0.00 0.12", "O 132 (Ga2Zn) 2.75 0.06 0.12", "O 130 (Ga2Zn2) 2.79 -0.18 -0.02", "O 76 (GaZn2, was GaZn3) 2.91 -0.36 -0.27", "O 142 (GaZn3) 2.92 0.19 -0.26", "O 87 (GaZn3) 3.05 -0.57 0.12", "O 148 (Ga3) 3.14 0.06 -0.10", "O 151 (GaZn3) 3.29 0.36 -0.31", "O 114 (Ga2Zn2) 3.32 0.91 0.09", "Zn 33 (4 O) 3.35 0.04 0.02", "O 116 (GaZn2) 3.36 0.20 0.11", "Ga 20 (4 O) 3.40 0.17 -0.18", "Ga 18 (6 O) 3.46 -0.03 0.02", "O 122 (GaZn3, was GaZn2) 3.58 0.16 0.19", "Zn 48 (4 O) 3.78 0.43 -0.01", "O 103 (GaZn3) 3.82 0.28 -0.15", "Zn 47 (4 O) 3.86 0.04 0.01", "Zn 62 (4 O) 3.94 -0.28 -0.25"]}, "initial-state_shifts_in_r²SCAN_of_the_cell's_83_O": {"mean_change_from_the_perfect_film_of_the_14_within_4_Å_eV": -0.08, "greatest_eV": {"here": 0.91, "at_the_same_sites_in_the_perfect_film": 0.82}, "number_over_+0.8_eV": {"here": 1, "at_the_same_sites_in_the_perfect_film": 1}}, "rough_addition_to_the_shifts_beside_the_defect_if_it_were_alone,_with_no_background_or_free_carriers,_as_a_point_charge_in_the_film's_calculated_static_permittivity_eV": -0.25, "mean_seconds_for_one_hole_on_16_vCPUs,_with_the_last_two_starting_from_r²SCAN's_orbitals": {"the start in PBEsol": 184, "r²SCAN": 223, "LAK": 226, "HSE06": 1905}, "run_times": ["r²SCAN ground state, with core levels and field gradients, in VASP, 2 runs (156 atoms): 606 to 722 s each on 16 vCPUs (AMD EPYC).", "single points with a core hole in r²SCAN, then LAK, then HSE06, in VASP, 4 runs (156 atoms): 2,349 to 2,791 s each on 16 vCPUs (AMD EPYC, Intel Xeon).", "LAK ground state, with core levels and field gradients, in VASP (156 atoms): 404 s on 16 vCPUs (AMD EPYC).", "HSE06 ground state, with core levels and field gradients, in VASP (156 atoms): 2,953 s on 16 vCPUs (AMD EPYC)."]}